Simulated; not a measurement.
{"material": "A free film of monoclinic (P2₁/c) HfO2 with (111) faces, 5 layers of cations thick, at its crystal's own lattice, with 1 × (HCl taken up) on each face of the cell", "series": ["A free film of monoclinic (P2₁/c) HfO2 with (111) faces, 5 layers of cations thick, at its crystal's own lattice, with both faces ended alike. What changes is the ending.", "A free film of HfO2 with faces that come from the fluorite cube's {111}, 5 layers of cations thick, at its crystal's own lattice, with 1 × (HCl taken up) on each face of the cell. What changes is the phase and its face.", "A free film of a compound in the phase monoclinic (P2₁/c) with (111) faces, 5 layers of cations thick, at its crystal's own lattice, with 1 × (HCl taken up) on each face of the cell. What changes is the compound.", "A free film of monoclinic (P2₁/c) HfO2 with (111) faces, 5 layers of cations thick, at its crystal's own lattice, with n × (HCl taken up) on each face of the cell. What changes is the number n."], "method": "Plane-wave PAW DFT in VASP 6.6.1, with static nuclei and a 600 eV cutoff, on a neutral periodic film of Hf20O40Cl2H2 with 14 Å of vacuum and a dipole correction. It was cut from the crystal's r²SCAN+rVV10 structure (indexed on a cell of 5.087, 5.183 and 5.249 Å at 90.0°, 99.3° and 90.0°), with a face of 7.262 × 7.377 Å at 114.9°. Energies are on a 1×2 k-mesh that is shifted off Γ. Levels are on a 2×2 one with Γ, which can miss a band's edge, and so are HSE06's energies, as differences from r²SCAN+rVV10's. One-shot HSE06 is HSE06's energy and levels on r²SCAN+rVV10's orbitals, without self-consistency. There is no vibrational energy, substrate or electrode. The learned potential PET-MAD, with an electrostatic term of ours, relaxed 440 arrangements of a face on 1 cut of the crystal, with the inside held, and then 43 whole films. With its steps, r²SCAN+rVV10 relaxed 3 structures, and this is the lowest that keeps the phase. The others ended +0.07 and +0.14 eV from it. No larger cell was searched, and no other phase unless the film fell into it. Every atom was free, with no symmetry. The other functionals' values are single points on that structure and on its crystal's. By our own marks, a film keeps its phase if at most a twentieth of its middle layers' bonds break, as few are new, and as vectors they lie within 0.42 Å of the crystal's on average. A bond that moves by over 1.2 Å counts as broken.", "known_errors": ["We have no measured energy for this sort of ending.", "The crystals' ionisation energies in HSE06, one-shot or self-consistent, against 9 from photoemission on oxides and GaN: 7% off on average (our mark is 10%), and 3 are too large in size; the changes between them are 71% off (mark 50%), and 24 of 27 go the right way. This missed our marks.", "A search with twice the effort, from another seed, found a lower form, by over 0.02 J/m², in 3 of 34 films with an ending or moved ions that keep their phase. The largest gain was 0.09 J/m², or 8% of their mean surface energy.", "The records give the forms so found, but a film with no such start may have missed as much.", "With hydrogen on the faces, the levels depend on which of several nearly tied arrangements is lowest. In 33 of our first 94 watered films with several forms, those within 0.1 eV of each other differed by over 0.5 eV in the vacuum's step, and by up to 1.9 eV, or 30% of an ionisation energy.", "In PBEsol, Quantum ESPRESSO's energies for each area differ from VASP's by 1.1% on average, in 82 of our bare films.", "On average over the 348 of our bare HfO2 films that had both, one-shot HSE06 differs from self-consistent HSE06 by 0.3% in the energy for each area, +0.05 eV (+0.6%) in the ionisation energy and +0.13 eV (+2.5%) in the gap.", "Another code, our DFT code, with its own PAW files, puts the polar, antipolar and tetragonal crystals' r²SCAN+rVV10 energies over the monoclinic's within 2.1 meV per cation of VASP's, and within 3.5%."], "thickness_at_the_crystal's_density_nm": 1.41, "r²SCAN+rVV10_phase": "Of the 56 bonds that its middle has as cut, it has broken 0, and it has made 0 new. As vectors they lie 0.06 Å from the crystal's. The coordination there is 6.8. So it keeps its phase.", "energies": {"about": "The film's energy over that of its crystal and the gases, for the area of its two faces, so it's their mean. The cell takes up 2 HCl, as free molecules at 0 K.", "surface_energy_J_per_m2": {"r²SCAN+rVV10": 1.033, "r²SCAN": 0.847, "PBEsol": 0.787, "LDA": 0.912, "one-shot HSE06": 0.756, "spread_as_percent_of_the_main_value": 27}, "the_compound's_usual_phase": "monoclinic (P2₁/c)", "the_film's_energy_over_that_phase's_crystal_and_the_gases_meV_per_cation": {"r²SCAN+rVV10": 313.3, "r²SCAN": 256.9, "PBEsol": 238.6, "LDA": 276.7, "one-shot HSE06": 229.4}, "coverage": "2.06 × (HCl taken up) per nm²", "energy_of_the_change_from_the_bare_film_eV": {"for": "each (HCl taken up)", "r²SCAN+rVV10": -2.114, "r²SCAN": -1.941, "PBEsol": -1.864, "LDA": -2.219, "one-shot HSE06": -1.804, "methods_agree_on_the_sign": "yes"}}, "r²SCAN+rVV10_stress": {"about": "The film's stress beyond its crystal's, as the mean of its two faces. It's positive where a face would shrink, and x is along the cell's first axis.", "surface_stress_N_per_m": {"xx": 4.3, "yy": 0.96, "xy": -1.07}}, "levels_eV": {"the_top's_vacuum_over_the_bottom's": {"r²SCAN+rVV10": 0.0, "r²SCAN": 0.0, "PBEsol": 0.0, "LDA": 0.0}, "about_the_edges": "Against the vacuum beside each face. The film's own edges are its last filled and first empty levels, wherever in the film they lie. The crystal's edges are those of the bulk, placed by the mean potential at the middle layers' cations, so they leave out surface states and confinement.", "the_film's_own_edges": {"r²SCAN+rVV10": {"top": {"ionisation_energy": 7.78, "electron_affinity": 3.37}, "bottom": {"ionisation_energy": 7.78, "electron_affinity": 3.37}, "gap": 4.41}, "one-shot HSE06": {"top": {"ionisation_energy": 8.48, "electron_affinity": 2.9}, "bottom": {"ionisation_energy": 8.48, "electron_affinity": 2.91}, "gap": 5.57}}, "the_crystal's_edges": {"r²SCAN+rVV10": {"top": {"ionisation_energy": 8.13, "electron_affinity": 3.57}, "bottom": {"ionisation_energy": 8.13, "electron_affinity": 3.57}, "gap": 4.56}, "one-shot HSE06": {"top": {"ionisation_energy": 8.86, "electron_affinity": 3.11}, "bottom": {"ionisation_energy": 8.87, "electron_affinity": 3.11}, "gap": 5.75}}, "change_in_the_crystal's_ionisation_energy_from_the_bare_film_as_the_faces'_mean": {"r²SCAN+rVV10": 0.77, "one-shot HSE06": 0.76, "methods_agree_on_the_sign": "yes"}}, "r²SCAN+rVV10_structure": {"about": "Coordinations are Hoppe's effective ones, with their weighted bond lengths. An anion's charge is Bader's, with its hydrogens'. A face's anions are those down to 1.2 Å under its outer layer of cations.", "space_group_within_0.05_A": "P-1", "its_cut_leaves_two_like_faces": true, "the_crystal": {"coordination": 6.8, "bond_A": 2.125, "bader_charge_e": 2.65, "anions": ["4 O on 3 cations at 2.08 Å, -1.30 e", "4 O on 4 cations at 2.19 Å, -1.35 e"]}, "layers_of_cations_from_the_top": {"coordination": [5.9, 6.6, 6.8, 6.6, 5.9], "bond_A": [2.13, 2.12, 2.123, 2.12, 2.13], "bader_charge_e": [2.63, 2.65, 2.65, 2.65, 2.63]}, "spacings_between_them_A": [2.817, 2.819, 2.819, 2.817], "their_changes_from_the_crystal's_percent": [0.2, 0.3, 0.3, 0.2], "each_face's_anions_and_any_foreign_ones_inside": {"top": ["1 Cl on 1 cation at 2.48 Å, -0.68 e", "1 O on 2 cations at 2.01 Å, -1.27 e", "4 O on 3 cations at 2.12 Å, -1.31 e", "2 O on 4 cations at 2.19 Å, -1.33 e", "1 OH on 2 cations at 2.11 Å, -0.68 e"], "bottom": ["1 Cl on 1 cation at 2.48 Å, -0.68 e", "1 O on 2 cations at 2.01 Å, -1.27 e", "4 O on 3 cations at 2.12 Å, -1.31 e", "2 O on 4 cations at 2.19 Å, -1.33 e", "1 OH on 2 cations at 2.12 Å, -0.68 e"]}, "cell_A": [[7.262, 0.0, 0.0], [-3.105, 6.691, 0.0], [0.0, 0.0, 29.9]], "fractional_positions": {"Cl": "0.7284 0.4964 0.7661; 0.8329 0.6547 0.2339", "H": "0.4504 0.2998 0.7467; 0.1110 0.8517 0.2533", "O": "0.3286 0.2414 0.7276; 0.9903 0.3394 0.7153; 0.5282 0.9737 0.7136; 0.9594 0.8559 0.7049; 0.1808 0.6736 0.6734; 0.5752 0.5339 0.6693; 0.1327 0.1669 0.6546; 0.7589 0.2689 0.6505; 0.7083 0.9116 0.6325; 0.3488 0.0032 0.6244; 0.8983 0.6503 0.6194; 0.2973 0.4994 0.6118; 0.5359 0.3334 0.5771; 0.9393 0.1801 0.5702; 0.4857 0.8234 0.5638; 0.1382 0.9256 0.5543; 0.0541 0.5603 0.5391; 0.7149 0.6687 0.5322; 0.2615 0.3184 0.5225; 0.6609 0.1598 0.5173; 0.9005 0.9917 0.4827; 0.2999 0.8332 0.4775; 0.8464 0.4827 0.4678; 0.5073 0.5912 0.4608; 0.4230 0.2258 0.4457; 0.0757 0.3282 0.4362; 0.6221 0.9716 0.4298; 0.0254 0.8180 0.4229; 0.2642 0.6522 0.3882; 0.6630 0.5008 0.3806; 0.2125 0.1482 0.3756; 0.8533 0.2399 0.3675; 0.8021 0.8823 0.3495; 0.4286 0.9845 0.3454; 0.9862 0.6177 0.3307; 0.3804 0.4778 0.3266; 0.6019 0.2955 0.2951; 0.0329 0.1775 0.2864; 0.5710 0.8119 0.2847; 0.2328 0.9100 0.2724", "Hf": "0.8095 0.0539 0.6918; 0.2687 0.9822 0.6908; 0.8568 0.5368 0.6883; 0.2695 0.4383 0.6830; 0.6239 0.6443 0.6018; 0.1806 0.7122 0.5962; 0.6548 0.1192 0.5922; 0.2141 0.1864 0.5869; 0.9826 0.3031 0.5040; 0.5505 0.3791 0.5032; 0.0109 0.7724 0.4968; 0.5788 0.8484 0.4960; 0.3472 0.9650 0.4131; 0.9066 0.0323 0.4078; 0.3807 0.4392 0.4038; 0.9375 0.5071 0.3982; 0.2918 0.7131 0.3170; 0.7045 0.6145 0.3117; 0.2925 0.1692 0.3092; 0.7517 0.0974 0.3082"}}, "run_times": ["a crystal's r²SCAN+rVV10 relaxation in VASP, with steps from PET-MAD (12 atoms): 473 s on 16 vCPUs (AMD EPYC).", "a search of the faces with the learned potential PET-MAD, 5 runs (60 to 64 atoms): 140 to 316 s each on 16 vCPUs (AMD EPYC, Intel Xeon).", "a film's r²SCAN+rVV10 relaxation in VASP, with steps from PET-MAD, 4 runs (60 to 64 atoms): 1,004 to 1,185 s each on 16 vCPUs (AMD EPYC, Intel Xeon).", "relaxations with the learned potential PET-MAD, 2 runs (60 to 64 atoms): 30 to 54 s each on 8 vCPUs (AMD EPYC).", "a film's single points in VASP, in r²SCAN+rVV10, r²SCAN, PBEsol and the LDA, with Bader's charges by critic2, 2 runs (60 to 64 atoms): 888 to 1,356 s each on 16 vCPUs (AMD EPYC).", "a film's one-shot HSE06 single point in VASP, after one in r²SCAN+rVV10 (64 atoms): 736 s on 32 vCPUs (Intel Xeon).", "a crystal's single points in VASP, in r²SCAN+rVV10, r²SCAN, PBEsol and the LDA, with Bader's charges by critic2 (12 atoms): 330 s on 8 vCPUs (AMD EPYC).", "a crystal's one-shot HSE06 single point in VASP, after one in r²SCAN+rVV10, 2 runs (12 atoms): 135 to 345 s each on 8 vCPUs (AMD EPYC).", "a crystal's single points in VASP, in r²SCAN+rVV10, r²SCAN, PBEsol and the LDA, with Bader's charges by critic2 (12 atoms): 176 s on 16 vCPUs (AMD EPYC).", "a film's one-shot HSE06 single point in VASP, after one in r²SCAN+rVV10 (60 atoms): 1,817 s on 16 vCPUs (AMD EPYC).", "a molecule's r²SCAN+rVV10 relaxation in VASP, and its single points in the other functionals (2 atoms): 239 s on 16 vCPUs (AMD EPYC)."]}